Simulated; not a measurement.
{"formula": "YCo4B4", "space_group": "P4_2/nmc", "property": "surface energy and work function", "of": {"face": "(1 0 1)", "termination": "half a plane of Y2B2, with Co at 0.52 Å beneath it as cut"}, "method": {"name": "r²SCAN on a slab", "program": "dft", "known_error": "In our r²SCAN tests on four faces of Fe and Ni, work functions were 0.25 to 1.0 eV too low, and Fe's mean surface energy matched measurement; other magnets' are untested."}, "notes": ["The surface stress is rough: in our test on one face of a metal, it went from 0.8 to 1.9 N/m with the mesh and the thickness.", "The moments are sizes, for each element's outermost atoms, however deep those lie. Each is within a sphere whose radius is about 0.4 of its atom's shortest bond, so a change in that bond at the face changes the value by that alone.", "The cut leaves half of one plane on each side, and a face that ends in a whole plane can have very different values.", "The cut breaks 28.0 Y–Co (2.80 to 2.96 Å), 23.3 Co–B (2.03 to 2.12 Å), 23.3 Y–B (2.86 to 2.92 Å) and 4.7 Co–Co (2.54 Å) bonds per nm², for the two new faces together.", "The slab is bare and stoichiometric. A learned potential (PET-OMat) chose its cut and starting positions, from which r²SCAN relaxed it. A reconstruction may have been missed, and no other thickness was tried.", "The remaining notes are on the crystal's structure and ground state.", "A real form can lie above another if it is made at high pressure or temperature. DFT can also misrank two forms, as r²SCAN puts rutile above anatase, and hcp Co above bcc.", "r²SCAN puts the magnetic metals Cr, Fe and Co too low in energy beside many of their compounds, so one that has been made can seem unstable, most of all where that element is among its competing phases.", "r²SCAN can give a metal moments that are too large, or that the real one lacks, and can choose the wrong order."], "caution": "Some of these results are doubtful; see the notes after them.", "structure": {"origin_choice": 2, "cell": {"a": 4.995, "c": 6.929}, "sites": [["Y", "2a", 0.75, 0.25, 0.75], ["Co", "8g", 0.25, 0.5044, 0.6157], ["B", "8g", 0.25, 0.0743, 0.9098]], "relaxed_in": "r²SCAN", "starting_structure": "a calculated one from the Materials Project", "slab": {"atoms": 72, "thickness_A": 16.1, "surface_cell": {"a": 5.0, "b": 8.58, "gamma": 90.0}}}, "values": {"surface_energy_J_per_m2": 2.71, "work_function_eV": 3.48, "tensile_surface_stress_averaged_over_directions_N_per_m": 3.5, "outer_atoms_move_out_from_slab_middle_A": {"Y": 0.06, "B": -0.23}, "moment_within_spheres_of_topmost_atoms_μB": {"Co": 0.42}, "their_moment_within_spheres_in_the_crystal_μB": {"Co": 0.79}}, "ground_state": {"method": "r²SCAN", "program": "dft", "energy_above_hull_meV_per_atom": 17, "magnetic_order": "antiferromagnetic", "kind_of_order_is_decided_in_this_method": false}, "notes_on_the_results": {"notes": ["Those differ slightly, which adds to the error of any difference between the runs, and can by itself fail a check.", "The slab was started in the crystal's magnetic order, and no other was tried, but the spins of some Co atoms near a face turned over.", "Another cut of this face gives 2.74 J/m².", "The remaining notes are on the crystal's structure and ground state.", "The crystal lies 17 meV per atom above another structure of this formula, one built by analogy with a form of SmCo₄B₄, in space group P4_2/n.", "The magnetic order is undecided, since the lowest states are too close to rank with confidence.", "In its magnetic order, a distortion strains the crystal by up to 0.5% and shifts atoms by up to 0.04 Å, which is averaged out in the structure that is given."]}, "run_times": {"this_property": ["The learned potential PET-OMat, first guess at the structure, which DFT may not use (36 atoms): 16 s on 4 vCPUs (AMD EPYC).", "The learned potential PET-OMat, screening and relaxations of candidate slabs, 5 runs: from 10 s (at most 96 atoms) to 3.8 min (at most 138 atoms, 4 faces) on 16 vCPUs (AMD EPYC), summing to 10 min.", "r²SCAN relaxation in a fixed cell, 4 runs (spin-polarised, cell with vacuum): from 4.1 min (72 atoms, 40 k-points, 6 steps) to 6.4 min (72 atoms, 32 k-points, 6 steps) on 16 vCPUs (AMD EPYC), summing to 20 min.", "r²SCAN single point, 8 runs (spin-polarised): from 96 s (36 atoms, 693 k-points) to 5.5 min (108 atoms, 49 k-points, cell with vacuum) on 16 vCPUs (AMD EPYC), summing to 27 min.", "r²SCAN relaxation in a fixed cell (72 atoms, 40 k-points, spin-polarised, cell with vacuum, 7 steps): 56 min on 16 vCPUs (AMD EPYC).", "Together these used 30 vCPU-hours.", "These runs were for 5 cuts of its faces together."]}}